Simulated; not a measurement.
{"formula": "C14H14Br2NbO4", "space_group": "C2/c", "property": "band gap", "method": {"name": "HSE06, without phonons or spin–orbit coupling", "program": "dft", "known_error": "In our one test on a magnet of a 4d or 5d metal HSE06's gap was about 2 eV wider than the measured one, and in 44 magnetic insulators of 3d metals it missed by 0.7 eV on average."}, "notes": ["An atomic sphere holds only a third to three quarters of a 4d or 5d ion's spin.", "Coordinates of k are in the reciprocal axes of the conventional cell.", "The remaining notes are on the crystal's structure and ground state.", "r²SCAN+rVV10 can choose the wrong magnetic order, or give one to a crystal that really has none."], "structure": {"cell": {"a": 19.421, "b": 7.219, "c": 14.242, "beta": 132.61}, "sites": [["Nb", "4e", 0, 0.0347, 0.25], ["H", "8f", 0.0163, 0.2387, 0.5992], ["H", "8f", 0.0769, 0.3623, 0.8242], ["H", "8f", 0.0984, 0.0904, 0.1432], ["H", "8f", 0.1296, 0.4132, 0.2068], ["H", "8f", 0.2005, 0.1789, 0.389], ["H", "8f", 0.1947, 0.3913, 0.7263], ["H", "8f", 0.2425, 0.382, 0.2595], ["C", "8f", 0.0635, 0.1671, 0.6897], ["C", "8f", 0.0931, 0.2311, 0.8064], ["C", "8f", 0.1071, 0.0062, 0.2133], ["C", "8f", 0.1523, 0.0938, 0.9008], ["C", "8f", 0.1609, 0.0534, 0.3421], ["C", "8f", 0.193, 0.1065, 0.0328], ["C", "8f", 0.1991, 0.4722, 0.2623], ["O", "8f", 0.1673, 0.217, 0.068], ["O", "8f", 0.2384, 0.4836, 0.3917], ["Br", "8f", 0.0624, 0.2978, 0.4181]], "relaxed_in": "r²SCAN+rVV10", "starting_structure": "a measured one from the Crystallography Open Database"}, "values": {"band_gap_eV": 2.08, "gap_type": "indirect", "valence_top_at": "zone-boundary point k = (0.5, 0.5, −0.5)", "conduction_bottom_at": "zone-boundary point k = (1, 0, −0.5)", "least_direct_gap_eV": 2.12, "least_direct_gap_at": "zone-boundary point k = (1, 0, −0.5)", "sizes_of_the_largest_moments_within_atomic_spheres_μB": {"Nb": 0.52}}, "ground_state": {"method": "r²SCAN+rVV10", "program": "dft", "energy_above_hull_meV_per_atom": 233, "band_gap_eV": 1.22, "magnetic_order": "antiferromagnetic"}, "notes_on_the_results": {"notes": ["The remaining notes are on the crystal's structure and ground state.", "The spins lie 7.1 Å or more apart and hardly couple, so they would be paramagnetic at all but the lowest temperatures."]}, "run_times": {"this_property": ["HSE06 single point with band energies (70 atoms, 12 k-points, bands at 4 k-points, spin-polarised): 3.3 min on 32 vCPUs (Intel Xeon)."]}}